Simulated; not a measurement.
{"formula": "KHg2RhBr8", "space_group": "P-1", "property": "relaxed structure and formation energy", "method": {"name": "r²SCAN+rVV10", "program": "dft"}, "notes": ["The values with spin–orbit coupling rest on a further run, with no atom moved. All the others leave it out.", "The hull is built from a list of measured and predicted phases of these elements, in the same method. Most of those were relaxed by a learned potential and then loosely by DFT, which in a few left the potential's cell as it was.", "In our tests the cohesive energies of 22 transition metals missed by 0.4 eV per atom on average, and a compound carries its elements' errors in proportion.", "A label such as Br1 counts that element's sites, in the structure's order.", "The formation energy is relative to bcc K, solid Hg, fcc Rh and solid Br₂.", "Our list of phases has no other structure of this formula, so none was compared.", "In our tests on compounds of Rh, Ir, Pd, Pt or Au with oxygen or a halogen, the gap in r²SCAN+rVV10 was typically 30 to 50% narrower than HSE06's, which may itself be too wide."], "caution": "Some of these results are doubtful; see the notes after them.", "values": {"formation_energy_eV_per_atom": -0.763, "energy_above_hull_meV_per_atom": 33, "cohesive_energy_eV_per_atom": 2.44, "band_gap_eV": 1.79, "gap_is_direct": false, "least_direct_gap_eV": 1.82, "density_g_per_cm3": 5.58, "volume_Å3_per_atom": 29.34, "magnetic_order": "none", "formation_energy_with_spin_orbit_eV_per_atom": -0.758, "band_gap_with_spin_orbit_eV": 1.77, "least_direct_gap_with_spin_orbit_eV": 1.79, "dimensions_of_bonding": 3, "is_polar": false, "nearest_neighbours_Å": {"Rh–Br": 2.47, "Hg–Br": 2.61, "K–Br": 3.18}, "neighbours": {"K": "6 Br (2 at 3.18, 2 at 3.28 and 2 at 3.42 Å)", "Hg": "6 Br at 2.61 to 3.34 Å [2 more Br at 3.94 to 4.01 Å]", "Rh": "6 Br (2 at 2.47, 2 at 2.48 and 2 at 2.50 Å) [RhBr₆ octahedron]", "Br1 and Br2": "1 Rh at 2.48 to 2.50 Å, 1 Hg at 2.79 to 2.93 Å and 1 K at 3.18 to 3.42 Å", "Br3": "1 Rh at 2.47 Å and 2 Hg at 2.69 and 3.34 Å", "Br4": "2 Hg at 2.61 and 3.05 Å and 1 K at 3.28 Å"}, "shortest_distances_of_other_pairs_Å": {"Hg–Rh": 3.81}, "lowest_mixture_of_other_formulas": [{"formula": "KHgBr3", "space_group": "Pnma", "share_of_atoms": 0.417, "formation_energy_eV_per_atom": -1.136, "structure_is_by_analogy": true}, {"formula": "RhBr3", "space_group": "C2/m", "share_of_atoms": 0.333, "formation_energy_eV_per_atom": -0.563, "structure_is_from": "the Materials Project"}, {"formula": "HgBr2", "space_group": "Cmc2_1", "share_of_atoms": 0.25, "formation_energy_eV_per_atom": -0.542, "structure_is_from": "the Materials Project"}], "energy_above_that_mixture_meV_per_atom": 33}, "structure": {"cell": {"a": 6.639, "b": 6.689, "c": 8.595, "alpha": 70.12, "beta": 82.09, "gamma": 79.86}, "sites": [["K", "1a", 0, 0, 0], ["Hg", "2i", 0.5019, 0.5686, 0.2247], ["Rh", "1g", 0, 0.5, 0.5], ["Br", "2i", 0.0708, 0.5162, 0.7736], ["Br", "2i", 0.1666, 0.8273, 0.3584], ["Br", "2i", 0.3364, 0.2762, 0.4889], ["Br", "2i", 0.4723, 0.8002, 0.9136]], "relaxed_in": "r²SCAN+rVV10", "before_relaxation": {"source": "a calculated one from the Alexandria database", "space_group": "P-1", "cell": {"a": 6.821, "b": 7.401, "c": 9.143, "alpha": 66.86, "beta": 84.29, "gamma": 83.36}, "sites": [["K", "1a", 0, 0, 0], ["Hg", "2i", 0.472, 0.5421, 0.2174], ["Rh", "1g", 0, 0.5, 0.5], ["Br", "2i", 0.122, 0.4691, 0.761], ["Br", "2i", 0.2023, 0.7877, 0.3529], ["Br", "2i", 0.2831, 0.2736, 0.4617], ["Br", "2i", 0.4441, 0.7893, 0.9192]]}}, "notes_on_the_results": {"notes": ["DFT reaches this structure both by itself and after a learned potential has taken the relaxation's first steps. No distortion of lower symmetry was looked for, except any that an order of spins or orbitals brings, so the crystal may be unstable against one.", "The crystal's relaxation moved far from the starting structure.", "Through its 6 Br, Hg shares edges with 2 Hg and 2 Rh. Through its 6 Br, Rh shares edges with 4 Hg. That count leaves out K.", "The strongest bonds, judged by their lengths, form a three-dimensional network, which would be layers without the Hg–Br bonds of 3.05 Å or more.", "No moments survive from a start with parallel spins.", "The band gap is indirect, from the zone-boundary point k = (0.5, 0.5, 0.5) to a point near k = (0.21, 0.3, −0.02). The least direct gap lies at the zone-boundary point k = (0, 0.5, 0). Here k is in the reciprocal axes of the conventional cell."], "on_the_method": {"known_error": "On compounds with a large volume per atom in our tests, it missed measured formation enthalpies by 0.06 eV per atom and volumes by 1.7% on average. Its competing phases and elements may have used any of our builds. Put on one zero, their energies agreed within 0.13 meV per atom in nine of ten, but about one magnetic run in fifty ended in another state."}}, "run_times": {"relaxation_and_ground_state": ["The learned potential PET-MAD, first guess at the structure, which DFT may not use (12 atoms): 11 s on 4 vCPUs (AMD EPYC).", "r²SCAN+rVV10 single point, 2 runs (12 atoms, spin-polarised): 6 s (24 k-points) and 16 s (32 k-points) on 16 vCPUs (Intel Xeon).", "r²SCAN+rVV10 single point (12 atoms, 18 k-points): 7 s on 4 vCPUs (AMD EPYC).", "r²SCAN+rVV10 relaxation, 5 runs (12 atoms): from 10 s (18 k-points, 6 steps) to 22 s (32 k-points, 10 steps) on 16 vCPUs, summing to 74 s.", "r²SCAN+rVV10 single point with band energies, 3 runs (12 atoms, 32 k-points): from 8 s (bands at 15 k-points) to 15 s (bands at 97 k-points) on 16 vCPUs, summing to 34 s.", "r²SCAN+rVV10+SOC single point with band energies (12 atoms, 18 k-points, bands at 11 k-points): 22 s on 16 vCPUs (Intel Xeon).", "Together these used 42 vCPU-minutes."]}}